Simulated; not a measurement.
{"reaction": "Pt(PMe3)4 → Pt(PMe3)3 + PMe3", "what": "Loss of PMe3 from tetrakis(trimethylphosphine)platinum as a neutral molecule, in the gas", "ligands": {"PMe3": "trimethylphosphine"}, "about": "Each species is calculated as one uncharged molecule in vacuum, in its lowest form found, whatever its form in a real solid, liquid or vapour. Molecules are chosen to fill series, and some have never been made.", "series": ["Loss of PMe3 from M(PMe3)4 as a neutral molecule, in the gas", "Loss of L from PtL4 as a neutral molecule, in the gas", "Loss of PMe3 from Pt(PMe3)ₙ as a neutral molecule, in the gas"], "method": {"program": "The DFT code, in Gaussian basis sets, with all electrons and scalar relativity (X2C).", "structures": "Shapes, conformers and spins were searched with the learned potential OrbMol-v2. The lowest few of each spin were then relaxed in PBE0-D3(BJ), which also gave the harmonic vibrations. That used x2c-TZVPPall on C and H, and the energies' basis on other atoms.", "energies": "Single points on those structures, each with a search for lower electronic states, in x2c-TZVPPall (quadruple zeta from K on) with added diffuse functions, and with no counterpoise correction. Open shells are unrestricted, and so is a singlet where that lowers it. Each species has the spin that is lowest in ωB97M-V, which is the main method. ωB97M(2) is a double hybrid.", "thermal_terms": "An ideal gas at 1 bar, of rigid rotors with PBE0-D3(BJ)'s unscaled harmonic vibrations. The entropy of modes under about 100 cm⁻¹ is damped by Grimme's formula. Only one conformer counts, so entropies and free energies of floppy molecules are rough. All the methods share these terms, and the spin–orbit shift.", "charges_and_bond_orders": "Intrinsic charges and spin populations come from the DFT code's own form of intrinsic atomic orbitals, and bond orders are Wiberg–Mayer indices in similar orbitals.", "spin_orbit_coupling": "Its shift is that of self-consistent two-component PBE0, in a triple-zeta basis with spin–orbit core potentials on heavy atoms. A light degenerate radical has its first-order lowering instead, and a free F, Cl or Br atom has its hydride's shift plus that lowering (an atom's from the DFT code's built-in PBE atom)."}, "check_against_measurements": "This reaction counts as unchecked, as the check had too few cases like it. On 25 measured binding enthalpies of neutral ligands (mostly CO on transition metals, and amines and ethers on group 13), ωB97M-V is off by a mean of 13 kJ/mol (12%), and misses the marks that were set beforehand.", "check_of_the_search": "Of 139 random reactions that were searched again, with 2.5 times the effort and other random starts, 0 of 263 species and 2 of 32 saddles came out over 4 kJ/mol lower. The largest fall in a barrier was 41 kJ/mol (13%). The reaction enthalpies moved by a mean of 0.1 kJ/mol (0.04%). That leaves out 1 whose repeat hadn't ended.", "products_less_reactants": {"enthalpy_at_298_K_kJ_per_mol": {"ωB97M-V": 105.1, "PBE0-D3(BJ)": 114.2, "r²SCAN-D4": 103.0, "ωB97M(2)": 113.9}, "agreement": "The 4 values agree on its sign. They span 11 kJ/mol, or 11% of ωB97M-V's.", "its_parts_kJ_per_mol": {"ωB97M-V electronic energy": 109.0, "spin–orbit shift": 0.9, "PBE0-D3(BJ) zero-point energy": -4.8, "heating to 298 K": -0.1}, "PBE0-D3(BJ)_entropy_at_298_K_J_per_mol_K": 209, "ωB97M-V_Gibbs_energy_at_1_bar_kJ_per_mol": {"298 K": 43, "500 K": -1, "700 K": -45}, "D3(BJ)_dispersion's_part_of_PBE0's_value_kJ_per_mol": 50.3}, "the_broken_bond_in_PBE0-D3(BJ)": {"ligand": "PMe3", "distances_Å": {"Pt–P": 2.271}, "bond_order": 0.49, "relaxed_force_constant_N_per_m": 176, "ligand's_intrinsic_charge_e": -0.03, "ligand's_Bader_charge_e": 0.16, "electronic_energy_to_part_the_unrelaxed_fragments_kJ_per_mol": 191, "their_relaxation_afterwards_kJ_per_mol": {"the rest": -74, "the ligand": 0}}, "ceilings_on_the_rate": {"method": "A rough ceiling, as no path was searched: the equilibrium constant, times the rate at which the two products would rejoin if every collision of hard spheres 5 Å across did so, and at most kT/h. A barrier to rejoining, a change of spin or the need to line up makes the real rate lower, perhaps by powers of ten. It's the forward rate alone, in the high-pressure limit, so a small molecule at a reactor's pressure can be far slower, and a surface far faster. The rates aren't checked against measurements, and an error of 10 kJ/mol changes one 8-fold at 300 °C. The methods share their entropies, whose error can be tenfold too, and isn't in the spread.", "200 °C": {"log10_of_the_rate_per_s": {"ωB97M-V": 9.2, "PBE0-D3(BJ)": 8.2, "r²SCAN-D4": 9.4, "ωB97M(2)": 8.2}, "spread_across_methods_in_powers_of_ten": 1.2, "in_ωB97M-V": {"set_by": "the products' parting", "ΔH_kJ_per_mol": 102, "log10_of_the_prefactor_of_exp(−ΔH/RT)_per_s": 20.5}}, "300 °C": {"log10_of_the_rate_per_s": {"ωB97M-V": 11.2, "PBE0-D3(BJ)": 10.4, "r²SCAN-D4": 11.4, "ωB97M(2)": 10.4}, "spread_across_methods_in_powers_of_ten": 1.0, "in_ωB97M-V": {"set_by": "the products' parting", "ΔH_kJ_per_mol": 101, "log10_of_the_prefactor_of_exp(−ΔH/RT)_per_s": 20.4}}, "400 °C": {"log10_of_the_rate_per_s": {"ωB97M-V": 12.6, "PBE0-D3(BJ)": 11.9, "r²SCAN-D4": 12.8, "ωB97M(2)": 11.9}, "spread_across_methods_in_powers_of_ten": 0.9, "in_ωB97M-V": {"set_by": "the products' parting", "ΔH_kJ_per_mol": 99, "log10_of_the_prefactor_of_exp(−ΔH/RT)_per_s": 20.3}}}, "species": [{"species": "Pt(PMe3)4", "name": "tetrakis(trimethylphosphine)platinum", "formula": "C12H36P4Pt", "spin": "singlet", "starts_relaxed": {"by the learned potential": 32, "by DFT, until clearly higher": 2}, "in_PBE0-D3(BJ)": {"bonds_to_the_centre": [{"ligand": "PMe3", "count": 4, "distances_Å": {"Pt–P": 2.271}, "bond_order": 0.49, "relaxed_force_constant_N_per_m": 176, "ligand's_intrinsic_charge_e": -0.03}], "angles_degrees": {"P–Pt–P": [109, 110]}, "centre's_charge_e": {"intrinsic": 0.1, "Bader": -0.64}, "dipole_moment_D": 0.0, "highest_filled_level_eV": -4.53, "orbital_gap_eV": 4.2, "zero_point_energy_kJ_per_mol": 1198.7, "entropy_at_298_K_J_per_mol_K": 787, "strongest_harmonic_infrared_bands_[cm⁻¹,km/mol]": [[675, 152], [721, 117], [946, 845], [3032, 542], [3124, 354]], "atoms_Å": "Pt 0.000 0.000 0.000; C -2.085 0.317 -2.832; P -1.680 -0.699 -1.359; C -3.359 -0.874 -0.640; C -1.521 -2.342 -2.159; H -1.195 0.405 -3.455; H -2.365 1.320 -2.506; H -2.902 -0.109 -3.422; H -3.321 -1.591 0.181; H -3.667 0.088 -0.229; H -4.096 -1.208 -1.376; H -2.384 -2.588 -2.785; H -0.619 -2.353 -2.772; H -1.406 -3.101 -1.385; C -1.815 2.976 0.568; P -0.153 2.245 0.300; C 0.445 3.342 -1.043; C 0.737 2.992 1.720; H -2.267 2.511 1.445; H -2.446 2.748 -0.292; H -1.777 4.060 0.709; H 1.501 3.136 -1.227; H 0.322 4.402 -0.804; H -0.103 3.111 -1.957; H 0.608 4.077 1.771; H 1.799 2.757 1.632; H 0.372 2.543 2.644; C 2.200 -0.221 -2.751; P 2.000 -0.505 -0.950; C 3.496 0.363 -0.339; C 2.594 -2.238 -0.849; H 1.456 -0.812 -3.289; H 3.198 -0.489 -3.109; H 2.008 0.831 -2.965; H 3.365 1.437 -0.476; H 4.406 0.044 -0.857; H 3.601 0.174 0.730; H 3.560 -2.378 -1.344; H 2.684 -2.523 0.200; H 1.853 -2.892 -1.310; C 1.298 -1.043 3.113; P -0.168 -1.044 2.010; C -1.436 -0.447 3.194; C -0.559 -2.836 2.028; H 1.584 -0.010 3.317; H 2.131 -1.523 2.597; H 1.112 -1.563 4.057; H -1.246 0.604 3.418; H -2.418 -0.514 2.722; H -1.441 -1.018 4.126; H -1.515 -2.996 1.529; H -0.609 -3.243 3.042; H 0.206 -3.369 1.461"}}, {"species": "Pt(PMe3)3", "name": "tris(trimethylphosphine)platinum", "formula": "C9H27P3Pt", "spin": "singlet", "starts_relaxed": {"by the learned potential": 32, "by DFT, until clearly higher": 2}, "in_PBE0-D3(BJ)": {"bonds_to_the_centre": [{"ligand": "PMe3", "count": 3, "distances_Å": {"Pt–P": 2.251}, "bond_order": 0.55, "relaxed_force_constant_N_per_m": 186, "ligand's_intrinsic_charge_e": 0.05}], "angles_degrees": {"P–Pt–P": [120]}, "centre's_charge_e": {"intrinsic": -0.14, "Bader": -0.55}, "dipole_moment_D": 0.22, "highest_filled_level_eV": -4.67, "orbital_gap_eV": 4.17, "zero_point_energy_kJ_per_mol": 898.5, "entropy_at_298_K_J_per_mol_K": 681, "strongest_harmonic_infrared_bands_[cm⁻¹,km/mol]": [[349, 114], [673, 129], [948, 698], [3034, 268], [3126, 142]], "atoms_Å": "Pt 0.000 0.000 0.000; C -1.772 2.585 1.576; P -0.152 1.742 1.418; C 0.249 1.529 3.197; C 0.932 3.163 1.017; H -2.075 2.953 0.596; H -1.735 3.417 2.285; H -2.519 1.863 1.910; H 1.278 1.178 3.286; H 0.132 2.455 3.767; H -0.404 0.764 3.619; H 0.820 3.971 1.744; H 0.684 3.532 0.022; H 1.971 2.832 1.005; C -1.887 -1.327 -2.637; P -0.939 0.125 -2.042; C -2.150 1.449 -2.430; C 0.235 0.355 -3.428; H -2.299 -1.167 -3.637; H -2.702 -1.532 -1.943; H -1.230 -2.197 -2.648; H -2.526 1.388 -3.455; H -1.672 2.418 -2.277; H -2.989 1.377 -1.735; H 0.805 1.271 -3.269; H 0.936 -0.480 -3.446; H -0.283 0.416 -4.389; C 2.942 -1.703 0.595; P 1.117 -1.857 0.610; C 0.922 -3.414 -0.343; C 0.845 -2.508 2.302; H 3.426 -2.637 0.892; H 3.272 -1.429 -0.407; H 3.239 -0.907 1.278; H 1.215 -3.231 -1.378; H 1.522 -4.233 0.064; H -0.130 -3.703 -0.339; H 1.107 -1.735 3.025; H -0.212 -2.742 2.430; H 1.437 -3.407 2.496"}}, {"species": "PMe3", "name": "trimethylphosphine", "formula": "C3H9P", "smiles": "CP(C)C", "spin": "singlet"}], "run_times": ["search over shapes, conformers and spins, with the learned potential OrbMol-v2, 3 runs (13 to 53 atoms): 17 to 805 s each on 4 vCPUs (AMD EPYC).", "PBE0-D3(BJ) relaxations and vibrations, in the DFT code (53 atoms): 1,078 s on 32 vCPUs (AMD EPYC).", "single points in four functionals, with PBE0's charges and bond orders, in the DFT code (53 atoms): 361 s on 32 vCPUs (AMD EPYC).", "PBE0-D3(BJ) relaxations and vibrations, in the DFT code (40 atoms): 1,062 s on 16 vCPUs (AMD EPYC).", "single points in four functionals, with PBE0's charges and bond orders, in the DFT code (40 atoms): 371 s on 16 vCPUs (AMD EPYC).", "PBE0-D3(BJ) relaxations and vibrations, in the DFT code (13 atoms): 23 s on 4 vCPUs (AMD EPYC).", "single points in four functionals, with PBE0's charges and bond orders, in the DFT code (13 atoms): 56 s on 4 vCPUs (AMD EPYC).", "PBE0 single points without and with spin–orbit coupling, in the DFT code, 2 runs (40 to 53 atoms): 40 to 70 s each on 16 vCPUs (AMD EPYC).", "PBE0 single points without and with spin–orbit coupling, in the DFT code (13 atoms): 5 s on 4 vCPUs (AMD EPYC).", "PBE0-D3(BJ) single points of the two unrelaxed fragments, in the DFT code (40 atoms): 40 s on 16 vCPUs (AMD EPYC)."]}